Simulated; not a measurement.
{"formula": "Y3Sc2Sb3", "space_group": "P6_3/mcm", "property": "a calculation that gave no result", "of": {"calculation": "magnetocrystalline anisotropy", "settings": {"functional": "r2SCAN", "self-consistent": false}}, "method": {"name": "magnetocrystalline anisotropy, for the crystal as relaxed in r²SCAN+rVV10", "program": "dft"}, "notes": ["The remaining notes are on the crystal's structure and ground state.", "r²SCAN+rVV10 can give a metal moments that are too large, or that the real one lacks, and can choose the wrong order."], "structure": {"cell": {"a": 8.768, "c": 6.088}, "sites": [["Y", "6g", 0.2476, 0, 0.25], ["Sc", "4d", "1/3", "2/3", 0], ["Sb", "6g", 0.6065, 0, 0.25]], "relaxed_in": "r²SCAN+rVV10", "starting_structure": "a calculated one from the Alexandria database"}, "ground_state": {"method": "r²SCAN+rVV10", "program": "dft", "energy_above_hull_meV_per_atom": 33, "magnetic_order": "ferromagnetic"}, "notes_on_the_results": {"notes": ["The anisotropy is not settled, since the spins' response to spin–orbit coupling could not be solved."]}, "run_times": {"this_calculation": ["r²SCAN single point with force-theorem magnetic anisotropy, stopped by an error (16 atoms, 150 k-points, spin-polarised): 71 s on 16 vCPUs (AMD EPYC)."]}}